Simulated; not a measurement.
{"formula": "RbLiRuF6", "space_group": "P312", "property": "magnetocrystalline anisotropy and orbital moments", "method": {"name": "r²SCAN with spin–orbit coupling", "program": "dft", "known_error": "Our tests hardly cover such a crystal, and so don't give its error."}, "notes": ["These values belong to the calculated collinear order, which may well not be the real one, and another order would have others.", "With 4d and 5d ions we have set three insulators against measurements, whose sizes are uncertain by a factor of two or three. For SrRu₂O₆ and NaOsO₃ r²SCAN gave the measured easy axis, but a smaller size, by up to about five times, or fifteen with canting left out. For (NH₄)₂ReF₆, with rubidium standing in for its ammonium, it gave about twice the size that a powder's susceptibility suggests, and the other sign.", "The finest k-mesh has 448 points, with a smearing of 0.05 eV.", "The anisotropy is for 0 K, and includes the dipolar energy.", "The remaining notes are on the crystal's structure and ground state.", "r²SCAN can choose the wrong magnetic order, or give one to a crystal that really has none."], "caution": "Some of these results are doubtful; see the notes after them.", "values": {"anisotropy_constant_MJ_per_m3": -7.9, "anisotropy_energy_meV_per_magnetic_atom": -7.3, "easy_plane_at_right_angles_to": "c", "direction_is_clear_of_the_known_error": null, "spin_magnetisation_T": 0.16}, "structure": {"cell": {"a": 5.264, "c": 6.126}, "sites": [["Rb", "1a", 0, 0, 0], ["Li", "1d", "1/3", "2/3", 0.5], ["Ru", "1f", "2/3", "1/3", 0.5], ["F", "6l", 0.3761, 0.0145, 0.6737]], "relaxed_in": "r²SCAN", "starting_structure": "a calculated one from the Alexandria database"}, "ground_state": {"method": "r²SCAN", "program": "dft", "energy_above_hull_meV_per_atom": 28, "magnetic_order": "ferromagnetic", "kind_of_order_is_decided_in_this_method": false}, "notes_on_the_results": {"notes": ["These values may be far off, even in sign, since it is an insulator whose Ru has 3 of one spin's d orbitals, and 1 of the other's, over 80% full. In a 4d or 5d ion with four d electrons, spin–orbit coupling may really cancel the moment.", "The anisotropy is from self-consistent runs with spin–orbit coupling, since second variation fails for it. In r²SCAN, without the coupling, the spin moments within atomic spheres are Ru 1.20, F 0.06 μB. Without spin–orbit coupling, and on a rough k-mesh, the gap is about 0.7 eV. With the coupling, the narrowest in the self-consistent runs is 0.63 eV.", "The spins come out lying in the plane at right angles to c. Along c they cost 7.25 meV per magnetic atom more, so K = −7.90 MJ/m³.", "No orbital moments are given, since they come from second variation, which fails for this crystal.", "The anisotropy field 2|K|/M would be 125.3 T, but no field, magnetic hardness or energy product is given as a value where μ₀M is under 0.2 T.", "The remaining notes are on the crystal's structure and ground state.", "The magnetic order is undecided, since the lowest states are too close to rank with confidence.", "Without a U, the gap in r²SCAN of a compound with moments on an open d shell can be several times too narrow.", "The ground state leaves out spin–orbit coupling, which is strong on Ru, and can change or remove the moments, and with them the order and any gap."]}, "run_times": {"this_property": ["r²SCAN single point with force-theorem magnetic anisotropy, stopped by an error (9 atoms, 5×5×5 k-mesh, spin-polarised): 18 s on 16 vCPUs (Intel Xeon).", "r²SCAN single point (9 atoms, 5×5×5 k-mesh, spin-polarised): 30 s on 4 vCPUs (Intel Xeon).", "pymatgen, Ewald sums of magnetic dipoles: 1 s on 4 vCPUs (Intel Xeon).", "r²SCAN+SOC single point, 2 runs (9 atoms, 5×5×5 k-mesh): 3.1 to 3.7 min each on 4 vCPUs (Intel Xeon).", "r²SCAN+SOC single point, 2 runs (9 atoms, 448 k-points): 2.0 to 3.1 min each on 16 vCPUs (Intel Xeon).", "Together these used 1.9 vCPU-hours."]}}